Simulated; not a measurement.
{"formula": "SrLa14Y", "space_group": "P4/mmm", "property": "orbital make-up of the electronic states", "method": {"name": "r²SCAN, with Löwdin's projections of the states", "program": "our DFT code", "known_error": "In our tests on 61 crystals, our DFT code and VASP agreed within 0.05 eV on a centre and 1 point on a share nine times in ten, but another choice of orbitals often changes a share by 10 to 60% of itself, and typically moves a centre by 0.1 eV, or by 0.3 for an early metal's d and 0.7 for a metal's p."}, "notes": ["Our DFT code projects the states on free atoms' orbitals, made orthogonal by Löwdin's method, and our own script averages over energy, so counts and shares are approximate.", "A shell's centre is the mean energy of the middle 80% of its filled states, over all its element's atoms, and its marks are the means around their 10% and 90% points. Its count includes its share of the bonds, so a formally empty shell has one too.", "Energies are from the Fermi level, and states are counted down to −12 eV, or −17 for La 5d and Y 4d. A shell may have gaps between its marks, so its centre is a mean and needn't be a level. Weight in a distant band can pull a mark far out, and the centre too.", "Densities of states are of both spins, and are converged to about 5%, except beside narrow peaks and in dips. Those at the Fermi level are averaged over about 0.1 eV, so beside a steep edge they take in its tail.", "The rest of the states lies in shells that aren't named, such as most elements' outer s, or in no orbital, as between the atoms. Most metals' empty p shells aren't projected on, so their neighbours' counts and shares take in part of that weight.", "The empty d shell of Sr is projected on for the shares, and not for the counts.", "The d shells of Sr, La and Y are wide enough to take in part of the neighbours' states, so their weight in the filled states and at the Fermi level can be too high.", "The f shell of La is empty in the free atom, so its count is mixed in from other states, and its weight in the filled states and at the Fermi level depends much on the projection.", "The remaining notes are on the crystal's structure and ground state.", "r²SCAN can give a metal moments that are too large, or that the real one lacks, and can choose the wrong order."], "values": {"filled_shells": {"La 5d": {"electrons_per_atom": 2.3, "centre_eV": -0.89, "lower_mark_eV": -1.6, "upper_mark_eV": -0.2}, "La 4f": {"electrons_per_atom": 0.1, "centre_eV": -0.59, "lower_mark_eV": -1.3, "upper_mark_eV": -0.1}, "Y 4d": {"electrons_per_atom": 1.7, "centre_eV": -0.78, "lower_mark_eV": -1.4, "upper_mark_eV": -0.1}}, "states_at_the_fermi_level_per_eV_per_atom": 1.16, "mean_states_per_eV_per_atom_in_ranges_from_the_fermi_level": {"−1.5 to 0 eV": 1.56, "−0.3 to 0 eV": 1.19, "0 to 0.3 eV": 1.02, "0 to 1.5 eV": 1.69}, "shares_at_the_fermi_level_percent": {"La 5d": 72, "La 4f": 8, "Y 4d": 6, "Sr 4d": 3, "the rest": 11}, "states_at_the_fermi_level_per_eV_per_atom_of_its_element": {"Sr 4d": 0.52, "La 5d": 0.96, "La 4f": 0.11, "Y 4d": 1.2}}, "structure": {"cell": {"a": 7.641, "c": 10.685}, "sites": [["Sr", "1a", 0, 0, 0], ["La", "1b", 0, 0, 0.5], ["La", "1d", 0.5, 0.5, 0.5], ["La", "2e", 0, 0.5, 0.5], ["La", "2f", 0, 0.5, 0], ["La", "8r", 0.2583, 0.2583, 0.257], ["Y", "1c", 0.5, 0.5, 0]], "relaxed_in": "r²SCAN", "starting_structure": "a calculated one from the Alexandria database"}, "ground_state": {"method": "r²SCAN", "program": "our DFT code", "energy_above_hull_meV_per_atom": 19, "magnetic_order": "antiferromagnetic"}, "notes_on_the_results": {"notes": ["Within 1.5 eV of the Fermi level the density of states, per eV and atom and averaged over about 0.1 eV, is highest (2.48) at the upper end of that range. Within 1.5 eV of the Fermi level it is lowest (0.98) at +0.15 eV."]}, "run_times": {"this_property": ["Our DFT code, r²SCAN single point with density of states, 2 runs (32 atoms, 75 k-points, 243-point k-mesh for the density of states, spin-polarised): 5.4 to 5.8 min each on 16 vCPUs (AMD EPYC).", "Of these, the runs added for the analysis of the shells (methods run: r²SCAN) used 86 vCPU-minutes.", "Of these, the runs added for the analysis of the Fermi level (methods run: r²SCAN) used 93 vCPU-minutes.", "A calculation may also rest on runs that weren't added for it."]}}